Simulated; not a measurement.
{"formula": "CuInS2", "space_group": "I-42d", "property": "point defect", "of": {"defect": "Mg on Cu's site"}, "method": {"name": "HSE06 supercell at one k-point, with the atoms held where r²SCAN left them after a search in PBEsol, and corrected for its size", "program": "VASP 6.6.1, with our DFT code for the band gap and the permittivities, and pydefect 0.10.1 for the correction", "known_error": "Twenty donors' levels were 0.13 eV from measured ones on average, but the eight deeper than 0.1 eV were 0.3 off and the worst 1.2."}, "notes": ["Only the nearest neighbours are listed, so longer bonds may be left out.", "A shallow level's depth isn't the hybrid's own, since the model takes its mass and permittivity from the study in r²SCAN.", "The remaining notes are on the crystal's structure and ground state.", "r²SCAN puts Cu's and Ag's filled d levels too high, so such a compound's gap is typically 0.6 to 1.1 eV too narrow, and can close."], "caution": "Some of these results are doubtful; see the notes after them.", "values": {"host_band_gap_eV": 1.19, "stable_charges": [1, 0], "transition_levels": [{"charges": "+1/0", "above_valence_band_eV": 1.18, "below_conduction_band_eV": 0.01, "kind": "shallow donor"}]}, "structure": {"cell": {"a": 5.522, "c": 11.131}, "sites": [["Cu", "4a", 0, 0, 0], ["In", "4b", 0, 0, 0.5], ["S", "8d", 0.2217, 0.25, 0.125]], "relaxed_in": "r²SCAN", "starting_structure": "a measured one from the Crystallography Open Database"}, "ground_state": {"method": "r²SCAN", "program": "our DFT code", "energy_above_hull_meV_per_atom": 0, "magnetic_order": "none"}, "notes_on_the_results": {"notes": ["Charges from +1 to −1 were calculated, in a supercell of 48 atoms whose images lie 10.4 Å apart. There, at one mean-value k-point, away from Γ, VASP relaxed seven defect structures with PBEsol, and then, with r²SCAN, the best at each charge that the defect held. A relaxation stops, often at its first step in the second functional, once it is predicted to gain under 4 meV more in the first or 8 meV in the second, and that gain is counted. One that runs out of steps may have up to 50 meV left. The size correction (after Kumagai and Oba) uses a static permittivity of 11.0 to 11.5 by axis, from our DFT code's perturbation theory with r²SCAN. That functional gives this crystal a direct gap of only 0.36 eV, so the permittivity is a rough one, from a coarse k-mesh that avoids the points of high symmetry.", "VASP then ran HSE06 on two of the defect's structures and on the perfect cell, with the atoms held. Those are the states that were stable in r²SCAN or might become so, and the hybrid hasn't tested any other charge. The valence-band top is the perfect cell's highest level, moved by r²SCAN's step from its k-point to the true top, and the gap of 1.2 eV is HSE06's by our DFT code.", "As the Fermi level rises through the gap, the defect's charge goes from +1 to 0. (+1/0) is shallow: no deeper state of its electron was found, and a hydrogen-like model with a calculated band mass of 0.12 free-electron masses binds it by roughly 0.013 eV. No negative state was found to be stable in the gap.", "Counting from the valence-band top, the study from r²SCAN's energies, in the same gap, has (+1/0) shallow, about 0.013 eV from the conduction-band bottom by a hydrogen-like model.", "At a charge of +1, it has 4 S at 2.42 Å, where Cu had 4 S at 2.31 Å.", "In HSE06 some of the charge is in a band at a charge of 0, so that state is left out.", "At a charge of −1 the extra electrons spread widely from each of the search's usual starting structures that settled in PBEsol, whose conduction band lies too low. So two distorted starting structures were relaxed again at a k-point where that band lies 0.32 eV higher. The lowest structure that kept those electrons localised was relaxed in r²SCAN at the usual k-point, and kept them there too.", "These further numbers aren't settled. A state at a charge of 0 isn't counted, since some of the charge is in a band. If it is counted, then by HSE06's own states, at +1 and 0, (+1/0) lies 0.91 eV inside the conduction band. The energy of so spread an electron depends on the cell. At its one k-point, the perfect crystal's lowest empty level lies 1.16 eV above the conduction-band bottom, and the electron gains up to 0.13 eV by exchange with itself."]}, "run_times": {"this_property": ["Our DFT code, r²SCAN single point (8 atoms, 75 k-points): 6 s on 4 vCPUs (AMD EPYC).", "Our DFT code, HSE06 single point (8 atoms, 5×5×5 k-mesh): 32 s on 16 vCPUs (AMD EPYC).", "Our DFT code, r²SCAN single point with band energies (8 atoms, 147 k-points, bands at 4 k-points): 9 s on 4 vCPUs (AMD EPYC).", "Our DFT code, r²SCAN DFPT permittivity and Born charges with their ground state (8 atoms, 75 k-points): 8.7 min on 4 vCPUs (AMD EPYC).", "Our DFT code, r²SCAN DFPT Γ-point phonons with their ground state (8 atoms, 75 k-points): 4.8 min on 16 vCPUs (AMD EPYC).", "pydefect, finite-size charge corrections, 10 runs: 2 s each on 4 vCPUs, summing to 20 s.", "Its runs, timed or not, include those on the perfect crystal, and the semilocal search for the defect's structures."]}}